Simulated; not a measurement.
{"material": "amorphous Al₆₂B₂₀Si₁₁Ca₇ oxide", "family": "silicate glasses and oxynitrides", "design": {"base": "Al", "second": "Si", "second_percent": 11, "third": "Ca", "third_percent": 7, "fourth": "B", "fourth_percent": 20, "nitrogen": 0}, "nominal_atomic_percent": {"Al": 24.6, "B": 7.94, "Ca": 2.78, "O": 60.32, "Si": 4.37}, "method": "One cell of this glass, which learned potentials quenched from the melt and DFT then relaxed. One cell's values scatter about the glass's. Springs kept the hot anions from pairing. So fast a quench leaves more disorder than a real glass has, and the composition may really crystallise or unmix. VASP then calculated the cells in r²SCAN+rVV10 at one k-point, without spin. A learned potential proposes how the ions follow a strain or a field, and directions in which it slides are pinned. That can leave one cell's modulus a fifth too high. The moduli are Voigt's averages, an upper bound. Neighbours are counted within 1.32 times the cation's usual distance to its three nearest anions, and their means are over the cations. The mean bond length averages each kind of bond's median. The formation energy is from the elements' crystals and molecules, with no correction. The electrons' responses are plain r²SCAN's. The spectrum is of independent electrons on a finer mesh, with the empty bands raised by HSE06's shift. Tauc's line is fitted where α is 30,000 to 200,000 per cm, and no gap is given where it ends well below the cells' lowest transitions. The index is at 633 nm, from ε∞ in a finite field, with that spectrum's dispersion.", "check_against_measurements": {"summary": "Against measurements on dense films and bulk glasses of oxides and oxynitrides, this method's mean error, and its root-mean-square error in a change, were: density 1% low and 5% (45 cases); Young's modulus 18% low and 21% (29 cases); index 1% high and 3% (34 cases); dielectric constant κ 3% low and 37% (76 cases); Tauc gap 13% low and 23% (31 cases, and 1 with no value). Over amorphous materials of all sorts, they were 1% high and 2% for 50 bond lengths, and 1% high and 13% for 53 coordination numbers. No formation energy or thermal conductivity was compared.", "properties": {"density": {"bar": "met", "least_change_taken_as_resolved": "12%"}, "Young's modulus": {"bar": "missed, with an error in a change of 21% (23% among films), against a bar of 11% and 64% for predicting no change", "least_change_taken_as_resolved": "26%"}, "refractive index": {"bar": "missed, with an error in a change of 4.1% among films, against a bar of 3.5% and 19% for predicting no change", "least_change_taken_as_resolved": "7%"}, "dielectric constant κ": {"bar": "missed, with an error in a change of 37% (45% among films), against a bar of 15% and 90% for predicting no change", "least_change_taken_as_resolved": "57%"}, "Tauc gap": {"bar": "missed, with an error in a change of 23%, against a bar of 9% and 39% for predicting no change", "least_change_taken_as_resolved": "26%"}, "mean bond length": {"bar": "missed, with an error in a change of 2.7% among films, against a bar of 2% and 22% for predicting no change", "least_change_taken_as_resolved": "4%"}, "mean coordination number": {"bar": "missed, with an error in a change of 13% (15% among films), against a bar of 10% and 69% for predicting no change", "least_change_taken_as_resolved": "17%"}}}, "atoms_in_the_cell": {"Al": 24, "B": 8, "Ca": 3, "O": 59, "Si": 4}, "density_g_per_cm3": 2.785, "youngs_modulus_gpa": 104.997, "mean_coordination": 4.256, "mean_bond_length_angstrom": 1.791, "formation_energy_ev_per_atom": -3.056, "static_dielectric_constant": 7.234, "refractive_index": 1.615, "tauc_gap_ev": 6.176, "bulk_modulus_gpa": 73.281, "shear_modulus_gpa": 41.626, "electronic_dielectric_constant": 2.573, "hse06_gap_between_levels_at_gamma_ev": 5.696, "failures": [], "structure_from_the_learned_potential": {"cubic_cell_side_angstrom": 10.475, "positions_angstrom": {"Al": [[7.326, 5.897, 1.588], [8.725, 0.184, 9.643], [4.461, 3.897, 7.988], [9.422, 8.389, 2.475], [5.363, 0.265, 4.715], [6.025, 5.381, 9.81], [5.96, 3.794, 2.032], [2.333, 10.205, 6.281], [3.875, 6.444, 7.68], [9.122, 3.822, 5.218], [7.071, 0.025, 1.891], [2.729, 2.334, 4.542], [2.483, 5.173, 3.032], [8.177, 1.369, 6.207], [8.29, 6.139, 4.054], [4.84, 2.22, 10.038], [1.733, 5.023, 5.904], [9.432, 5.601, 9.893], [6.957, 8.052, 8.784], [9.542, 3.998, 2.15], [1.915, 1.944, 9.13], [6.672, 5.843, 6.636], [1.429, 7.702, 4.05], [4.368, 1.154, 2.301]], "B": [[4.763, 9.25, 7.172], [4.683, 9.619, 0.677], [9.537, 8.253, 10.178], [5.409, 2.356, 5.837], [3.057, 9.317, 3.67], [6.419, 0.302, 8.372], [0.826, 10.195, 8.122], [4.319, 7.523, 9.929]], "Ca": [[9.885, 7.397, 6.898], [10.354, 0.693, 3.966], [1.769, 7.489, 0.891]], "O": [[8.331, 8.814, 9.659], [9.479, 4.788, 3.761], [2.345, 4.077, 4.523], [5.365, 4.06, 3.648], [4.39, 1.935, 5.005], [0.224, 4.085, 6.201], [8.75, 2.822, 7.111], [5.392, 3.401, 6.625], [1.202, 6.646, 5.562], [3.411, 6.638, 9.44], [4.223, 10.266, 6.455], [10.34, 10.431, 9.039], [4.147, 8.087, 7.32], [7.752, 0.578, 8.171], [3.008, 4.986, 7.193], [7.943, 5.132, 5.625], [8.701, 10.221, 5.624], [6.049, 0.926, 3.039], [0.237, 2.638, 2.435], [5.434, 5.564, 8.008], [0.094, 8.814, 3.678], [10.057, 8.727, 0.865], [1.282, 6.407, 2.829], [10.119, 4.777, 0.72], [3.488, 2.684, 8.897], [5.634, 3.695, 9.426], [6.413, 1.391, 5.839], [2.012, 0.458, 8.123], [5.953, 9.386, 1.061], [4.064, 0.344, 0.768], [1.741, 1.845, 0.359], [3.863, 6.174, 3.391], [2.528, 8.654, 2.652], [8.867, 2.177, 4.731], [3.866, 8.605, 0.126], [8.494, 7.68, 4.922], [0.845, 9.318, 7.07], [8.678, 6.834, 2.298], [7.732, 4.085, 1.92], [0.581, 2.821, 8.531], [4.014, 10.277, 3.583], [10.152, 7.236, 9.53], [6.629, 6.246, 3.325], [8.142, 0.698, 0.692], [7.553, 7.104, 7.5], [2.741, 1.9, 2.8], [6.008, 9.447, 7.919], [6.297, 9.264, 4.94], [5.671, 7.315, 9.746], [5.022, 2.536, 1.287], [5.323, 6.099, 5.562], [5.678, 5.316, 1.081], [1.743, 1.143, 5.343], [5.565, 0.958, 9.093], [2.373, 4.156, 1.635], [2.515, 8.975, 4.916], [7.718, 5.953, 10.231], [8.147, 9.561, 3.051], [9.594, 5.04, 8.272]], "Si": [[5.24, 5.646, 4.012], [7.864, 9.164, 4.716], [10.039, 3.627, 7.666], [1.71, 2.693, 1.694]]}}, "structure_relaxed_by_dft": {"cubic_cell_side_angstrom": 10.444, "positions_angstrom": {"Al": [[7.293, 5.91, 1.583], [8.71, 0.203, 9.613], [4.45, 3.868, 7.988], [9.415, 8.362, 2.48], [5.348, 0.253, 4.701], [6.006, 5.362, 9.786], [5.939, 3.804, 2.043], [2.339, 10.154, 6.256], [3.856, 6.423, 7.639], [9.077, 3.799, 5.211], [7.066, 0.029, 1.897], [2.716, 2.321, 4.529], [2.459, 5.154, 3.024], [8.154, 1.35, 6.207], [8.258, 6.112, 4.046], [4.823, 2.179, 10.034], [1.723, 4.998, 5.892], [9.409, 5.596, 9.861], [6.947, 8.034, 8.758], [9.511, 4.004, 2.148], [1.91, 1.914, 9.111], [6.635, 5.823, 6.625], [1.428, 7.672, 4.044], [4.362, 1.167, 2.302]], "B": [[4.757, 9.224, 7.137], [4.685, 9.61, 0.657], [9.516, 8.248, 10.152], [5.396, 2.354, 5.809], [3.056, 9.278, 3.63], [6.416, 0.309, 8.317], [0.836, 10.143, 8.099], [4.3, 7.519, 9.887]], "Ca": [[9.857, 7.367, 6.882], [10.323, 0.686, 3.949], [1.767, 7.43, 0.868]], "O": [[8.309, 8.806, 9.63], [9.448, 4.773, 3.762], [2.328, 4.06, 4.504], [5.346, 4.074, 3.661], [4.38, 1.934, 4.967], [0.218, 4.065, 6.176], [8.708, 2.826, 7.091], [5.366, 3.396, 6.607], [1.214, 6.625, 5.556], [3.385, 6.627, 9.403], [4.225, 10.242, 6.407], [10.318, 10.386, 9.013], [4.113, 8.075, 7.302], [7.756, 0.586, 8.123], [2.989, 4.954, 7.178], [7.88, 5.097, 5.603], [8.679, 10.17, 5.633], [6.044, 0.927, 3.034], [0.223, 2.636, 2.432], [5.406, 5.54, 7.993], [0.104, 8.798, 3.688], [10.035, 8.714, 0.874], [1.251, 6.381, 2.822], [10.1, 4.763, 0.713], [3.475, 2.66, 8.887], [5.619, 3.673, 9.419], [6.396, 1.382, 5.821], [2.029, 0.435, 8.099], [5.945, 9.359, 1.07], [4.1, 0.396, 0.724], [1.71, 1.806, 0.367], [3.824, 6.177, 3.383], [2.512, 8.622, 2.615], [8.837, 2.152, 4.722], [3.849, 8.609, 0.111], [8.48, 7.64, 4.919], [0.861, 9.26, 7.048], [8.653, 6.818, 2.294], [7.705, 4.095, 1.923], [0.58, 2.788, 8.497], [4.013, 10.242, 3.544], [10.133, 7.226, 9.505], [6.595, 6.261, 3.322], [8.112, 0.716, 0.689], [7.535, 7.07, 7.483], [2.721, 1.886, 2.792], [6.007, 9.415, 7.872], [6.275, 9.219, 4.924], [5.652, 7.305, 9.707], [4.997, 2.558, 1.307], [5.277, 6.114, 5.565], [5.648, 5.323, 1.086], [1.739, 1.13, 5.335], [5.566, 0.965, 9.037], [2.368, 4.14, 1.625], [2.523, 8.937, 4.887], [7.698, 5.941, 10.2], [8.134, 9.53, 3.053], [9.588, 5.037, 8.244]], "Si": [[5.207, 5.662, 4.011], [7.848, 9.123, 4.711], [10.009, 3.612, 7.646], [1.695, 2.678, 1.688]]}}, "run_times": ["melt and quench on the learned potential PET-MAD-S 1.6 (with VASP's single points, to correct its pressure), 6 runs (98 to 99 atoms): 6,541 to 6,922 s each on 4 vCPUs (AMD EPYC).", "r²SCAN+rVV10 relaxation in VASP, 6 runs (98 to 99 atoms): 199 to 462 s each on 16 vCPUs (AMD EPYC, Intel Xeon).", "r²SCAN response to a field in VASP, 4 runs (98 to 99 atoms): 527 to 1,172 s each on 16 vCPUs (AMD EPYC, Intel Xeon).", "r²SCAN+rVV10 force constants in VASP, 4 runs (98 to 99 atoms): 363 to 885 s each on 16 vCPUs (AMD EPYC, Intel Xeon).", "r²SCAN+rVV10 elastic constants in VASP, 6 runs (98 to 99 atoms): 549 to 1,067 s each on 16 vCPUs (AMD EPYC, Intel Xeon).", "HSE06 levels in VASP, 4 runs (98 to 99 atoms): 83 to 137 s each on 16 vCPUs (AMD EPYC, Intel Xeon).", "r²SCAN optical spectrum in VASP, 4 runs (98 to 99 atoms): 462 to 607 s each on 16 vCPUs (AMD EPYC)."]}